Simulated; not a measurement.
{"material": "amorphous SiO₂/largely crystalline HfO₂ with an oxide layer of Ba, at 10.9×10¹⁴ cations/cm²", "family": "thinner and thicker dipole layers between amorphous silica and largely crystalline hafnia", "design": {"dopant": "Ba", "codopant": null, "share": 50, "cations": 12}, "added_cations_1e14_per_cm2": {"Ba": 10.88}, "method": "Learned potentials made this structure. NEP89 quenched the two films, and PET-MAD relaxed them, and then, with every mass set to 25 u, melted the middle of the stack at 5000 K, held it at 3200 K for 4.5 ps, cooled it to 1400 K in 9 ps and then to 100 K, and relaxed it. r²SCAN at 500 eV (PAW, Γ point, dipole correction) then relaxed it for up to 12 steps, towards 0.12 eV/Å. Atoms tagged 0 stayed where the potentials put them, and those tagged 2 moved as one body. The undoped stacks' and crystalline oxides' values were calculated beforehand in the DFT code, with the same PAW files. A threshold shift is the vacuum step of a blank, which is the same stack with a layer of HfO₂, less this stack's. The blank's layer has as many cations as this one. What HSE06 adds to the blank is taken from a blank with eight. No cell was tested for whether bonds still join the silica to the hafnia.", "check_against_measurements": "At this dose the method failed its check. With La, Al and Y, mean shifts from the blank were 0.37 V off, where predicting no shift gives 0.29, though the three came out in the measured order. From the stack with no layer, which wasn't the check's zero, they were 0.20 V off. The measured values were interpolated or scaled from other doses, and the other elements and quantities are unchecked at this one. No measured shift was compared for Ba.", "limits": "There is no silicon channel, gate metal or fixed charge, and the layer was put at the interface by hand. The potentials have no explicit long-range electrostatics. PET-MAD's energies favour large dipoles more than r²SCAN's do, so it probably exaggerates differences between layers. The slab's free faces can set its gap. The melt's height is fixed by an assumed volume for each oxide, which the added thickness mostly repeats.", "note": "This is one small glass. Its step scatters from glass to glass by 0.6 to 1.2 V, depending on the layer, so only the mean of many is a prediction. A state's shares are as the DFT code divides it among the atoms, and another division would give other shares.", "zero_of_the_shifts": "The blank only adds HfO₂ to HfO₂, which should shift nothing, yet its vacuum step lies 0.41 ± 0.05 V from that of the stack with no layer, for an unknown cause. So the zero of these shifts is unsure by about that much, and those from the blank were mostly more negative than the measured ones.", "threshold_shift_of_all_cells_V": {"mean": -1.905, "standard_error": 0.092, "cells": 128, "mean_from_the_stack_with_no_layer": -1.495}, "r2SCAN": {"vacuum_step_hafnia_less_silica_eV": 1.168, "slab_gap_eV": 2.146, "highest_filled_state_shares": {"Si": 0.0, "O": 0.88, "Hf": 0.01, "Ba": 0.11}, "lowest_empty_state_shares": {"Si": 0.23, "O": 0.64, "Hf": 0.0, "Ba": 0.13}, "threshold_shift_V": -2.671, "largest_force_left_eV_per_angstrom": 0.095, "dopants": {"Ba": {"effective_coordination_number": 4.64, "oxygen_bond_angstrom": 2.635, "share_of_its_oxygens_on_Si": 0.63, "share_of_its_oxygens_on_Hf": 0.34}}, "Si_O_Si_bridges": 41, "oxygens_on_one_Si": 14, "O_O_bonds": 0}, "structure_from_the_learned_potentials": {"cell_angstrom": [10.5, 10.5, 31.0], "elements": "Si O O Si O O Si O O O O O O O O O O O Si Si O Si O O O O Si Si O O Si O O Si Si O Si O Si Si O O O O Si Si O O O O O O O Si Si O O O Si Si Si O O Si O O O Si O O O Si O O O O Hf O O O O Hf O O O O Hf O O O O O O Hf O Hf O O Hf O O O O Hf Hf Hf Hf Hf O Hf Hf Hf Hf O Hf Hf Hf O Hf O O O O Hf O Hf O O O O O O O O O O Hf O O Hf O Hf O O Ba Ba Ba O Ba O O Ba O O Ba Ba O O O Ba Ba Ba O Ba O O O Ba", "tags": "001001101000110110010000100110111011001001111000011011011100100101110101111211211112112222121222212212221121211121221122111221112212122211222112111111111111111111111111", "positions_angstrom": [[9.808, 4.388, 5.881], [6.827, 3.411, 7.675], [8.028, 5.412, 11.831], [0.954, 9.727, 6.328], [6.502, 7.398, 5.332], [4.797, 6.831, 9.886], [2.915, 4.456, 9.041], [2.878, 5.903, 8.237], [8.686, 7.944, 9.574], [0.759, 0.532, 5.342], [5.803, 4.938, 5.884], [9.678, 7.114, 7.336], [3.188, 6.843, 12.197], [6.725, 0.484, 11.724], [9.866, 4.404, 7.496], [3.297, 8.546, 8.973], [4.624, 2.846, 19.96], [4.779, 7.23, 7.169], [6.358, 0.833, 6.316], [4.589, 3.299, 18.317], [8.28, 4.0, 5.486], [10.03, 7.358, 5.773], [0.396, 3.266, 5.388], [7.738, 0.859, 7.215], [4.705, 2.058, 17.303], [0.888, 8.255, 5.647], [6.811, 3.658, 6.078], [9.728, 9.183, 10.109], [2.947, 9.94, 11.245], [4.859, 0.7, 7.032], [10.289, 3.964, 9.055], [3.318, 4.778, 10.604], [6.592, 3.11, 12.09], [3.263, 0.778, 7.467], [5.821, 3.401, 8.93], [4.366, 1.668, 11.976], [3.914, 7.117, 8.512], [10.159, 9.804, 7.35], [5.89, 1.788, 11.413], [6.037, 6.415, 6.527], [4.265, 3.652, 8.494], [2.777, 0.409, 13.657], [5.853, 1.976, 9.761], [1.482, 3.768, 8.933], [4.153, 6.07, 11.249], [0.844, 1.93, 6.193], [7.196, 6.24, 7.686], [6.655, 10.052, 5.335], [10.175, 5.834, 5.206], [0.123, 0.073, 13.996], [9.494, 2.746, 9.656], [2.39, 1.992, 6.756], [0.858, 9.267, 9.713], [2.907, 0.89, 12.116], [7.415, 8.677, 5.729], [9.576, 9.28, 11.654], [10.06, 3.907, 12.544], [3.039, 0.618, 9.066], [9.21, 0.554, 7.862], [8.287, 7.394, 8.104], [1.436, 0.688, 14.729], [6.299, 2.237, 5.472], [8.869, 8.301, 5.085], [2.431, 9.711, 9.71], [10.222, 1.77, 7.393], [5.411, 5.471, 12.105], [5.92, 4.252, 18.343], [6.676, 4.654, 11.505], [7.6, 8.695, 7.372], [8.971, 0.007, 9.393], [2.43, 9.941, 6.996], [9.691, 5.26, 11.735], [6.247, 0.27, 22.262], [6.479, 9.153, 18.558], [6.323, 5.456, 22.213], [6.266, 9.077, 25.904], [6.292, 4.211, 20.476], [4.496, 8.21, 20.245], [2.768, 9.079, 25.906], [2.858, 2.809, 21.877], [0.671, 8.282, 20.502], [9.751, 9.77, 20.285], [1.032, 5.491, 20.144], [4.512, 6.674, 23.901], [6.216, 2.797, 21.968], [1.106, 0.368, 20.324], [4.51, 2.676, 25.478], [9.764, 6.638, 25.862], [1.014, 9.398, 24.092], [2.764, 3.825, 25.915], [7.997, 5.489, 20.152], [6.262, 1.383, 25.848], [7.919, 2.959, 20.093], [2.764, 0.014, 24.372], [1.006, 1.428, 23.892], [6.266, 0.014, 24.375], [4.51, 1.423, 23.892], [9.752, 0.274, 22.207], [9.765, 0.018, 24.378], [9.766, 9.081, 25.91], [9.767, 5.861, 22.23], [4.515, 9.396, 24.086], [8.014, 1.427, 23.896], [4.516, 7.93, 25.482], [1.049, 1.708, 21.783], [7.991, 1.683, 21.77], [1.012, 2.676, 25.482], [2.732, 4.258, 20.412], [6.259, 3.825, 25.905], [1.093, 6.747, 21.747], [7.939, 6.744, 21.777], [9.777, 4.043, 20.028], [8.017, 7.93, 25.483], [8.381, 8.24, 20.524], [6.262, 5.265, 24.381], [2.763, 5.265, 24.388], [4.498, 6.889, 21.757], [9.76, 2.827, 21.799], [1.015, 7.932, 25.487], [9.762, 1.386, 25.853], [4.514, 5.417, 20.378], [2.798, 0.29, 22.262], [2.571, 9.376, 18.592], [9.764, 5.268, 24.389], [8.018, 6.676, 23.9], [2.785, 9.45, 20.521], [6.653, 10.345, 15.554], [6.275, 7.962, 21.965], [8.015, 4.15, 24.095], [8.018, 9.399, 24.09], [2.703, 5.467, 22.208], [2.764, 6.637, 25.858], [7.903, 0.332, 20.29], [2.76, 1.383, 25.843], [1.013, 4.152, 24.1], [6.267, 6.634, 25.853], [6.235, 9.427, 20.487], [1.098, 2.982, 20.118], [4.51, 4.147, 24.09], [8.012, 2.679, 25.482], [9.762, 3.827, 25.914], [4.536, 1.57, 21.758], [9.81, 3.57, 18.16], [1.01, 6.679, 23.904], [0.73, 8.144, 17.523], [5.842, 2.023, 14.828], [9.631, 4.339, 15.596], [6.391, 4.529, 9.918], [8.419, 9.04, 14.589], [7.86, 2.898, 15.611], [1.733, 1.839, 11.678], [9.525, 1.541, 11.914], [1.37, 2.287, 15.026], [4.532, 0.207, 20.272], [6.231, 9.601, 9.764], [1.417, 1.604, 17.914], [1.841, 10.251, 15.985], [9.835, 10.116, 18.349], [3.108, 3.993, 18.331], [7.35, 6.855, 17.954], [1.294, 8.375, 12.947], [7.838, 1.413, 17.79], [2.738, 7.973, 21.993], [1.981, 4.035, 12.975], [10.104, 5.236, 10.117], [10.423, 6.43, 12.523], [9.086, 7.149, 16.231], [4.545, 9.941, 17.137]]}, "structure_after_r2SCAN": {"cell_angstrom": [10.5, 10.5, 31.0], "elements": "Si O O Si O O Si O O O O O O O O O O O Si Si O Si O O O O Si Si O O Si O O Si Si O Si O Si Si O O O O Si Si O O O O O O O Si Si O O O Si Si Si O O Si O O O Si O O O Si O O O O Hf O O O O Hf O O O O Hf O O O O O O Hf O Hf O O Hf O O O O Hf Hf Hf Hf Hf O Hf Hf Hf Hf O Hf Hf Hf O Hf O O O O Hf O Hf O O O O O O O O O O Hf O O Hf O Hf O O Ba Ba Ba O Ba O O Ba O O Ba Ba O O O Ba Ba Ba O Ba O O O Ba", "tags": "001001101000110110010000100110111011001001111000011011011100100101110101111211211112112222121222212212221121211121221122111221112212122211222112111111111111111111111111", "positions_angstrom": [[9.808, 4.388, 5.881], [6.827, 3.411, 7.675], [8.056, 5.478, 11.758], [0.954, 9.727, 6.328], [6.502, 7.398, 5.332], [4.813, 6.834, 9.868], [2.922, 4.464, 9.053], [2.878, 5.903, 8.237], [8.701, 7.939, 9.572], [0.759, 0.532, 5.342], [5.803, 4.938, 5.884], [9.678, 7.114, 7.336], [3.235, 6.949, 12.173], [6.701, 0.545, 11.801], [9.866, 4.404, 7.496], [3.282, 8.539, 8.98], [4.786, 3.05, 19.949], [4.779, 7.23, 7.169], [6.358, 0.833, 6.316], [4.729, 3.494, 18.32], [8.28, 4.0, 5.486], [10.03, 7.358, 5.773], [0.396, 3.266, 5.388], [7.738, 0.859, 7.215], [4.86, 2.246, 17.312], [0.888, 8.255, 5.647], [6.811, 3.658, 6.078], [9.737, 9.197, 10.121], [2.993, 9.976, 11.247], [4.859, 0.7, 7.032], [10.301, 3.967, 9.052], [3.321, 4.81, 10.613], [6.606, 3.172, 12.067], [3.263, 0.778, 7.467], [5.824, 3.402, 8.934], [4.349, 1.771, 11.953], [3.914, 7.117, 8.512], [10.159, 9.804, 7.35], [5.881, 1.842, 11.42], [6.037, 6.415, 6.527], [4.265, 3.652, 8.494], [2.819, 0.47, 13.643], [5.874, 1.99, 9.769], [1.492, 3.771, 8.926], [4.158, 6.107, 11.246], [0.844, 1.93, 6.193], [7.196, 6.24, 7.686], [6.655, 10.052, 5.335], [10.175, 5.834, 5.206], [0.178, 0.203, 13.932], [9.502, 2.752, 9.651], [2.39, 1.992, 6.756], [0.868, 9.289, 9.739], [2.915, 0.942, 12.101], [7.415, 8.677, 5.729], [9.531, 9.293, 11.662], [10.06, 3.94, 12.493], [3.018, 0.625, 9.056], [9.21, 0.554, 7.862], [8.287, 7.394, 8.104], [1.487, 0.769, 14.713], [6.299, 2.237, 5.472], [8.869, 8.301, 5.085], [2.445, 9.722, 9.73], [10.222, 1.77, 7.393], [5.447, 5.541, 12.082], [6.049, 4.466, 18.323], [6.701, 4.705, 11.474], [7.6, 8.695, 7.372], [8.972, -0.0, 9.387], [2.43, 9.941, 6.996], [9.723, 5.297, 11.693], [6.36, 0.51, 22.25], [6.625, 9.401, 18.567], [6.435, 5.701, 22.2], [6.377, 9.338, 25.902], [6.404, 4.44, 20.493], [4.599, 8.438, 20.218], [2.879, 9.34, 25.904], [2.98, 3.053, 21.841], [0.761, 8.529, 20.523], [9.844, 10.026, 20.3], [1.143, 5.75, 20.109], [4.624, 6.935, 23.9], [6.321, 3.043, 21.984], [1.196, 0.615, 20.332], [4.622, 2.937, 25.476], [9.875, 6.899, 25.861], [1.125, 9.66, 24.091], [2.875, 4.086, 25.913], [8.105, 5.736, 20.142], [6.373, 1.644, 25.847], [8.033, 3.202, 20.111], [2.876, 0.275, 24.37], [1.118, 1.689, 23.891], [6.377, 0.275, 24.374], [4.621, 1.684, 23.89], [9.854, 0.523, 22.204], [9.877, 0.279, 24.377], [9.877, 9.342, 25.908], [9.879, 6.084, 22.211], [4.626, 9.658, 24.085], [8.126, 1.688, 23.894], [4.627, 8.191, 25.48], [1.161, 1.962, 21.786], [8.1, 1.929, 21.785], [1.123, 2.937, 25.481], [2.828, 4.496, 20.388], [6.37, 4.086, 25.904], [1.2, 6.982, 21.749], [8.049, 6.982, 21.787], [9.88, 4.284, 20.043], [8.128, 8.191, 25.481], [8.489, 8.49, 20.553], [6.374, 5.526, 24.38], [2.874, 5.526, 24.386], [4.602, 7.116, 21.745], [9.873, 3.078, 21.802], [1.126, 8.193, 25.486], [9.874, 1.647, 25.851], [4.623, 5.637, 20.365], [2.905, 0.538, 22.25], [2.614, 9.637, 18.609], [9.876, 5.529, 24.387], [8.129, 6.937, 23.899], [2.883, 9.69, 20.547], [6.62, 10.523, 15.54], [6.372, 8.194, 21.956], [8.126, 4.411, 24.094], [8.13, 9.66, 24.088], [2.804, 5.706, 22.184], [2.876, 6.898, 25.857], [8.011, 0.582, 20.295], [2.871, 1.644, 25.842], [1.125, 4.413, 24.099], [6.379, 6.896, 25.851], [6.35, 9.662, 20.51], [1.196, 3.223, 20.106], [4.621, 4.408, 24.088], [8.124, 2.94, 25.481], [9.873, 4.088, 25.913], [4.65, 1.807, 21.756], [9.882, 3.795, 18.166], [1.122, 6.94, 23.903], [0.808, 8.26, 17.682], [5.868, 2.195, 14.85], [9.638, 4.558, 15.683], [6.382, 4.559, 9.895], [8.543, 9.315, 14.895], [7.965, 2.984, 15.526], [1.722, 1.856, 11.643], [9.474, 1.57, 11.985], [1.448, 2.371, 14.992], [4.638, 0.43, 20.265], [6.299, 9.394, 10.108], [1.48, 1.739, 17.934], [1.828, 10.309, 15.955], [9.923, 10.33, 18.349], [3.244, 4.17, 18.32], [7.375, 7.06, 18.013], [1.278, 8.436, 13.013], [7.878, 1.666, 17.849], [2.851, 8.208, 21.99], [1.959, 4.043, 13.025], [10.116, 5.259, 10.072], [10.507, 6.449, 12.454], [9.178, 7.264, 16.276], [4.632, 10.103, 17.234]]}, "run_times": ["melt and quench of 2 cells with the learned potential PET-MAD, 64 runs (168 atoms): 2,013 to 5,289 s each on 4 vCPUs (AMD EPYC, Intel Xeon).", "r²SCAN relaxation, 127 runs (168 atoms): 137 to 1,746 s each on 16 vCPUs (AMD EPYC, Intel Xeon).", "HSE06 single point, 4 runs (168 atoms): 495 to 1,125 s each on 16 vCPUs (AMD EPYC, Intel Xeon).", "r²SCAN relaxation (168 atoms): 643 s on 16 vCPUs (AMD EPYC)."]}